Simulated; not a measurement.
{"subject": "A step of wet etching: the Ge–Si bond of GeH₂(OH)–SiH₃, attacked in water by water, helped by H₃PO₄, with 3 further water molecules", "context": "The cluster is a free molecule that stands for one site of SiGe, with no lattice to hold it. The etchant is met in hot phosphoric acid. Clusters and etchants are crossed systematically, so this needn't be a workable etch, and one step's rate isn't a film's etch rate.", "cluster_smiles": "[OH][GeH2:1][SiH3:2]", "etchant_smiles": "[OH2:3].OP(O)(O)=O", "numbered_atoms": "1 is the centre, 2 leaves it, and 3 or an atom like it attacks. Protons on N, O, S and halogens are free to move, so the names are of the starting forms.", "total_charge": 0, "method": {"search": "A learned potential (OrbMol-v2), with a correction for the solvent that we fitted to DFT, searched at random for the complexes, intermediates and saddles, with protons passing directly or by way of the other molecules. It kept only paths on which the named etchant breaks the named bond, though a water may bind the centre too, and which leave the cluster's other bonds whole. So an attack by another of the molecules, on another bond or on a capping group may be faster. Most of that search ran on a quicker network that we taught to copy the potential, which then refined the lowest. All structures are closed shells, so no path by way of radicals, or of the solid's own electrons and holes, was searched.", "structures_and_vibrations": "B3LYP-D4 in PySCF, in a C-PCM continuum of water with SMD's radii (but at least 2 Å for metals), then converged the lowest candidates, followed each saddle downhill to both its ends by relaxations in short steps, and gave the vibrations, by differences of its forces. Its basis is def2-SVP on H to F, and def2-TZVP on heavier atoms without the main groups' f functions, with diffuse functions on N, chalcogens and halogens. Every structure, vibration and energy here is from DFT or beyond. ", "energies": "Final energies are single points by PySCF, in the def2-TZVPD basis with density fitting, in SMD's continuum of water at 25 °C, with SMD18's radii for Br and I and at least 2 Å for each metal. Elements past Kr have def2's scalar-relativistic core potentials, and there is no other relativity, no spin–orbit coupling and no counterpoise correction. The second continuum is C-PCM, with 1.2 times the van der Waals radii (1.32 Å for H, and at least 2.4 Å for metals) and no surface tensions. The values in a vacuum are on the same structures. There most ions with two or more negative charges don't bind their last electrons, which only the basis holds in. CCSD(T) is a composite estimate of its basis limit in a vacuum, with ωB97M-V's solvation energy added: Hartree–Fock in quadruple zeta, MP2's correlation extrapolated from triple and quadruple zeta (both by PySCF), and Psi4's DLPNO-CCSD(T) less its local MP2 in triple zeta, with its normal cut-offs, but for a tight one on pairs and looser ones on triples. The bases are jun-cc-pV(n+d)Z for H, B to F and Al to Cl, cc-pwCVnZ for the d block, and aug-cc-pwCVnZ less its highest diffuse shell for the heavier p block, with core potentials from Cu on. The d block's outer cores and the heavier p block's d shells are correlated, and other cores are frozen. On 14 small reactions of ours, the local approximation was 0.014 eV (0.6% of their mean size) from canonical CCSD(T) on average, and at most 0.04 eV (3%), and bound every complex a little too weakly.", "charges_and_bond_orders": "Charges, Wiberg's bond orders (both in intrinsic atomic orbitals) and frontier levels are ωB97M-V's in SMD. Atoms are numbered by their lines in that point's own structure, and angles are in degrees.", "free_energies": "A free energy adds to each method's energy the zero-point and thermal terms of a rigid rotor and harmonic oscillator, with Grimme's free-rotor entropy for soft modes, at 1 mol/L. Each state is the lowest arrangement that was found for it, with no symmetry number or entropy of conformers, so values are for one bond. Changes of conformer and of hydrogen bonds, the moves of protons away from an intermediate's centre or within the reactants' and products' complexes, and a metal's uptake of water are all taken to be fast.", "barriers_and_rates": "The barrier is the largest rise in free energy along the path, from the separate reactants, their complex, or any intermediate that is reached before that rise's top. B3LYP-D4, with estimated thermal terms, judges which minima off the path are so reached. But where such a minimum seemed deep enough to raise the barrier, and its way in lay within about 30 kJ/mol of that top, ωB97M-V at 25 °C settles it for all methods. Every method's barrier is along the path that is lowest by ωB97M-V, which needn't be its own lowest. Rates are Eyring's, with no tunnelling or recrossing. The continuum is that of pure water at 25 °C at every temperature, which is a rough stand-in for a hot or concentrated bath, and its own entropy is counted in the energy. Bringing molecules together costs a gas's entropy here, so a barrier from the separate reactants probably grows too fast with temperature, by roughly 15 kJ/mol in 100 K, and these rates give no reliable activation energy."}, "known_errors": "These calculations missed their check against measurements, in every method. On 31 measured rates of molecules in water, ωB97M-V's barriers are 13 kJ/mol (17%) off on average, which is over a hundredfold in rate. It orders 49 of 53 clearly different pairs of molecules' rates rightly, but its differences are about as far off as the measured ones are large. Against 19 etch rates of Si, Ge and their compounds, each taken as one site's barrier, it's 27 kJ/mol (30%) off, and orders only 16 of 21 clear pairs rightly, so it doesn't predict selectivities. Its 22 activation energies are 30 kJ/mol (51%) too low on average. No molecule tested an oxidation, fluoride's attack on Si, or any bond of Si or Ge but Si–O, and nothing tested HfO₂, ZrO₂, a low-k film or any III–V compound but AlN. For bonds of Ge, ωB97M-V rightly makes SiGe slower than Si in TMAH, but with a barrier 40 kJ/mol (46%) too high. That of Ge in H₂O₂ is 57 (83%) too high, which wrongly makes it slower than Si there, though it really etches far faster. Water's own path also runs in such a bath, so a barrier above water's doesn't mean that this etchant slows the step. In our own tests, three new searches in place of the one, with an earlier and less thorough way of following them up, moved 102 barriers by 4 kJ/mol (6%) on average, 13 of them by over 10, and by at most 26. Converging and vibrating the structures again in a triple-zeta basis on every atom moved 21 smaller cases' barriers by 1.2 kJ/mol (1.4%) on average, and by at most 4. The forces leave out the grid's response. Adding it, on a finer grid, moved 34 structures' free energies by 0.3 kJ/mol on average (0.4% of a typical barrier), and by at most 3.", "separate_reactants": {"about": "The zero of every level is the cluster alone at 1 mol/L, and the etchant together with its waters at 1 mol/L, each in the continuum.", "cluster": {"centre": "Ge2", "centre's_charge": 0.67, "centre's_neighbours": [{"atoms": "Ge2–Si3", "group": "SiH₃, which leaves", "length_ang": 2.39, "bond_order": 0.98, "charge": 0.43}, {"atoms": "Ge2–O1", "group": "OH", "length_ang": 1.836, "bond_order": 0.74, "charge": -0.9, "hydrogen_bonds_accepted": 0, "angle_from_the_leaving_atom": 104}, {"atoms": "Ge2–H5", "group": "H", "length_ang": 1.544, "bond_order": 0.93, "charge": -0.11, "angle_from_the_leaving_atom": 114}, {"atoms": "Ge2–H6", "group": "H", "length_ang": 1.544, "bond_order": 0.93, "charge": -0.11, "angle_from_the_leaving_atom": 114}], "highest_filled_eV": -10.157, "lowest_empty_eV": 1.017}, "etchant_with_its_waters": {"molecules": "H₃PO₄ + 4 H₂O", "highest_filled_eV": -11.133}}, "mechanism": "direct: no adduct of the new group was found to lie on the path", "lowest_path_found": [{"point": "the reactants' complex", "molecules": "H₂PO₄⁻ + GeSiH₇O⁺ + 4 H₂O", "free_energy_at_25_C_kJ_per_mol": {"ωB97M-V": 24.2, "PBE0-D3(BJ)": 15.7, "r²SCAN-D4": 16.6, "LC-ωPBE-D3(BJ)": 20.7, "ωB97M-V in C-PCM": 38.6}, "energy_without_thermal_terms_by_ωB97M-V_kJ_per_mol": -36.4, "centre": "Ge2", "centre's_charge": 0.64, "centre's_neighbours": [{"atoms": "Ge2–Si3", "group": "SiH₃, which leaves", "length_ang": 2.396, "bond_order": 0.97, "charge": 0.44}, {"atoms": "Ge2–O1", "group": "OH₂", "length_ang": 1.903, "bond_order": 0.6, "charge": -0.7, "hydrogen_bonds_accepted": 0, "angle_from_the_leaving_atom": 107}, {"atoms": "Ge2–H14", "group": "H", "length_ang": 1.534, "bond_order": 0.96, "charge": -0.07, "angle_from_the_leaving_atom": 117}, {"atoms": "Ge2–H15", "group": "H", "length_ang": 1.534, "bond_order": 0.96, "charge": -0.06, "angle_from_the_leaving_atom": 116}]}, {"point": "saddle 1", "what": "Between the two ends of its descents, Ge2–O4 forms, Ge2–Si3 breaks and H19 moves from O4 to O10.", "unstable_mode_per_cm": "74i", "that_mode_mostly_changes": ["Ge2–Si3"], "free_energy_at_25_C_kJ_per_mol": {"ωB97M-V": 171.8, "PBE0-D3(BJ)": 161.9, "r²SCAN-D4": 160.0, "LC-ωPBE-D3(BJ)": 178.6, "ωB97M-V in C-PCM": 179.8}, "energy_without_thermal_terms_by_ωB97M-V_kJ_per_mol": 122.4, "centre": "Ge2", "centre's_charge": 1.12, "centre's_neighbours": [{"atoms": "Ge2–Si3", "group": "SiH₃, which leaves", "length_ang": 3.349, "bond_order": 0.17, "charge": -0.27}, {"atoms": "Ge2–O1", "group": "OH", "length_ang": 1.832, "bond_order": 0.68, "charge": -0.81, "hydrogen_bonds_accepted": 1, "angle_from_the_leaving_atom": 76}, {"atoms": "Ge2–O4", "group": "OH", "length_ang": 1.85, "bond_order": 0.66, "charge": -0.8, "hydrogen_bonds_accepted": 1, "angle_from_the_leaving_atom": 173}, {"atoms": "Ge2–H14", "group": "H", "length_ang": 1.527, "bond_order": 0.91, "charge": -0.08, "angle_from_the_leaving_atom": 74}, {"atoms": "Ge2–H15", "group": "H", "length_ang": 1.519, "bond_order": 0.92, "charge": -0.09, "angle_from_the_leaving_atom": 84}], "other_changing_bonds": [{"atoms": "O4–H19", "length_ang": 1.437, "bond_order": 0.24}, {"atoms": "O10–H19", "length_ang": 1.059, "bond_order": 0.59}]}, {"point": "intermediate 1", "what": "an intermediate with the bond broken and a new group on the centre", "molecules": "H₃PO₄ + GeH₄O₂ + SiH₃⁻ + H₃O⁺ + 2 H₂O", "free_energy_at_25_C_kJ_per_mol": {"ωB97M-V": 164.5, "PBE0-D3(BJ)": 151.6, "r²SCAN-D4": 147.5, "LC-ωPBE-D3(BJ)": 171.3, "ωB97M-V in C-PCM": 183.6}, "energy_without_thermal_terms_by_ωB97M-V_kJ_per_mol": 108.6, "centre": "Ge2", "centre's_charge": 1.19, "centre's_neighbours": [{"atoms": "Ge2–Si3", "group": "SiH₃, which leaves", "length_ang": 6.265, "bond_order": 0, "charge": -0.17}, {"atoms": "Ge2–O1", "group": "OH", "length_ang": 1.825, "bond_order": 0.71, "charge": -0.82, "hydrogen_bonds_accepted": 1, "angle_from_the_leaving_atom": 28}, {"atoms": "Ge2–O12", "group": "OH", "length_ang": 1.817, "bond_order": 0.73, "charge": -0.83, "hydrogen_bonds_accepted": 1, "angle_from_the_leaving_atom": 78}, {"atoms": "Ge2–H14", "group": "H", "length_ang": 1.525, "bond_order": 0.93, "charge": -0.08, "angle_from_the_leaving_atom": 126}, {"atoms": "Ge2–H15", "group": "H", "length_ang": 1.525, "bond_order": 0.93, "charge": -0.08, "angle_from_the_leaving_atom": 108}]}, {"point": "saddle 2", "what": "Between the two ends of its descents, H13 moves from O1 to O5, H21 moves from O5 to Si3 and H26 moves from O11 to O1.", "unstable_mode_per_cm": "653i", "that_mode_mostly_changes": ["Si3–H21", "O5–H21"], "free_energy_at_25_C_kJ_per_mol": {"ωB97M-V": 167.2, "PBE0-D3(BJ)": 152.4, "r²SCAN-D4": 145.0, "LC-ωPBE-D3(BJ)": 171.6, "ωB97M-V in C-PCM": 188.3}, "energy_without_thermal_terms_by_ωB97M-V_kJ_per_mol": 116.2, "centre": "Ge2", "centre's_charge": 1.19, "centre's_neighbours": [{"atoms": "Ge2–Si3", "group": "SiH₃, which leaves", "length_ang": 6.221, "bond_order": 0, "charge": -0.09}, {"atoms": "Ge2–O1", "group": "OH", "length_ang": 1.826, "bond_order": 0.71, "charge": -0.81, "hydrogen_bonds_accepted": 1, "angle_from_the_leaving_atom": 24}, {"atoms": "Ge2–O12", "group": "OH", "length_ang": 1.816, "bond_order": 0.73, "charge": -0.83, "hydrogen_bonds_accepted": 1, "angle_from_the_leaving_atom": 81}, {"atoms": "Ge2–H14", "group": "H", "length_ang": 1.525, "bond_order": 0.93, "charge": -0.08, "angle_from_the_leaving_atom": 120}, {"atoms": "Ge2–H15", "group": "H", "length_ang": 1.525, "bond_order": 0.93, "charge": -0.08, "angle_from_the_leaving_atom": 111}], "other_changing_bonds": [{"atoms": "O1–H26", "length_ang": 1.497, "bond_order": 0.21}, {"atoms": "Si3–H21", "length_ang": 1.974, "bond_order": 0.4}, {"atoms": "O5–H21", "length_ang": 1.137, "bond_order": 0.49}, {"atoms": "O11–H26", "length_ang": 1.042, "bond_order": 0.62}]}, {"point": "the products' complex", "molecules": "H₃PO₄ + GeH₄O₂ + SiH₄ + 3 H₂O", "free_energy_at_25_C_kJ_per_mol": {"ωB97M-V": -1.5, "PBE0-D3(BJ)": 8.9, "r²SCAN-D4": -0.5, "LC-ωPBE-D3(BJ)": 3.8, "ωB97M-V in C-PCM": 7.8}, "energy_without_thermal_terms_by_ωB97M-V_kJ_per_mol": -57.2, "centre": "Ge2", "centre's_charge": 1.17, "centre's_neighbours": [{"atoms": "Ge2–Si3", "group": "SiH₄, which leaves", "length_ang": 4.467, "bond_order": 0, "charge": 0.57}, {"atoms": "Ge2–O1", "group": "OH", "length_ang": 1.816, "bond_order": 0.73, "charge": -0.83, "hydrogen_bonds_accepted": 1}, {"atoms": "Ge2–O10", "group": "OH", "length_ang": 1.82, "bond_order": 0.72, "charge": -0.83, "hydrogen_bonds_accepted": 1}, {"atoms": "Ge2–H14", "group": "H", "length_ang": 1.522, "bond_order": 0.94, "charge": -0.08}, {"atoms": "Ge2–H15", "group": "H", "length_ang": 1.529, "bond_order": 0.92, "charge": -0.09}]}], "barrier": {"at_25_C_kJ_per_mol": {"ωB97M-V": 171.8, "PBE0-D3(BJ)": 161.9, "r²SCAN-D4": 160.0, "LC-ωPBE-D3(BJ)": 178.6, "ωB97M-V in C-PCM": 188.3}, "range_over_the_methods_kJ_per_mol": 28.3, "that_range_as_percent_of_ωB97M-V's_barrier": 16, "by_ωB97M-V_it_runs": "from the separate reactants to saddle 1", "its_parts_by_ωB97M-V_kJ_per_mol": {"energy_in_a_vacuum": 128.9, "the_continuum": -6.5, "zero_point_energy": -3.9, "thermal_enthalpy": -1.7, "minus_T_times_entropy": 55.1}, "the_same_rise_by_the_structures'_B3LYP-D4_kJ_per_mol": 178.0}, "rates": [{"celsius": 25, "barrier_by_ωB97M-V_kJ_per_mol": 171.8, "log10_of_the_rate_per_second_with_1_mol_per_L_of_etchant": {"ωB97M-V": -17.3, "PBE0-D3(BJ)": -15.6, "r²SCAN-D4": -15.2, "LC-ωPBE-D3(BJ)": -18.5, "ωB97M-V in C-PCM": -20.2}, "log10_of_the_dilute_rate_constant_from_the_separate_reactants_by_ωB97M-V_L_per_mol_s": -17.3}, {"celsius": 80, "barrier_by_ωB97M-V_kJ_per_mol": 182.5, "log10_of_the_rate_per_second_with_1_mol_per_L_of_etchant": {"ωB97M-V": -14.1, "PBE0-D3(BJ)": -12.7, "r²SCAN-D4": -12.4, "LC-ωPBE-D3(BJ)": -15.1, "ωB97M-V in C-PCM": -16.7}}, {"celsius": 160, "barrier_by_ωB97M-V_kJ_per_mol": 198.1, "log10_of_the_rate_per_second_with_1_mol_per_L_of_etchant": {"ωB97M-V": -10.9, "PBE0-D3(BJ)": -9.7, "r²SCAN-D4": -9.5, "LC-ωPBE-D3(BJ)": -11.8, "ωB97M-V in C-PCM": -13.2}}], "another_path": {"mechanism": "direct: no adduct of the new group was found to lie on the path", "points": ["the reactants' complex", {"point": "saddle 3", "what": "Between the two ends of its descents, Ge2–O4 forms and Ge2–Si3 breaks.", "unstable_mode_per_cm": "80i", "that_mode_mostly_changes": ["Ge2–Si3"], "free_energy_at_25_C_kJ_per_mol": {"ωB97M-V": 181.1, "PBE0-D3(BJ)": 171.8, "r²SCAN-D4": 169.9, "LC-ωPBE-D3(BJ)": 188.2, "ωB97M-V in C-PCM": 194.7}, "energy_without_thermal_terms_by_ωB97M-V_kJ_per_mol": 129.9, "centre": "Ge2", "centre's_charge": 1.16, "centre's_neighbours": [{"atoms": "Ge2–Si3", "group": "SiH₃, which leaves", "length_ang": 3.511, "bond_order": 0.1, "charge": -0.27}, {"atoms": "Ge2–O1", "group": "OH", "length_ang": 1.816, "bond_order": 0.71, "charge": -0.81, "hydrogen_bonds_accepted": 1, "angle_from_the_leaving_atom": 70}, {"atoms": "Ge2–O4", "group": "OH₂", "length_ang": 1.88, "bond_order": 0.6, "charge": -0.69, "hydrogen_bonds_accepted": 0, "angle_from_the_leaving_atom": 167}, {"atoms": "Ge2–H14", "group": "H", "length_ang": 1.522, "bond_order": 0.92, "charge": -0.07, "angle_from_the_leaving_atom": 80}, {"atoms": "Ge2–H15", "group": "H", "length_ang": 1.522, "bond_order": 0.92, "charge": -0.07, "angle_from_the_leaving_atom": 83}]}, {"point": "intermediate 2", "what": "an intermediate with the bond broken and a new group on the centre", "molecules": "H₃PO₄ + GeH₅O₂⁺ + SiH₃⁻ + 3 H₂O", "free_energy_at_25_C_kJ_per_mol": {"ωB97M-V": 171.2, "PBE0-D3(BJ)": 157.2, "r²SCAN-D4": 157.4, "LC-ωPBE-D3(BJ)": 176.3, "ωB97M-V in C-PCM": 190.5}, "energy_without_thermal_terms_by_ωB97M-V_kJ_per_mol": 118.2, "centre": "Ge2", "centre's_charge": 1.2, "centre's_neighbours": [{"atoms": "Ge2–Si3", "group": "SiH₃, which leaves", "length_ang": 4.882, "bond_order": 0, "charge": -0.21}, {"atoms": "Ge2–O1", "group": "OH", "length_ang": 1.798, "bond_order": 0.76, "charge": -0.8, "hydrogen_bonds_accepted": 1, "angle_from_the_leaving_atom": 34}, {"atoms": "Ge2–O4", "group": "OH₂", "length_ang": 1.869, "bond_order": 0.61, "charge": -0.7, "hydrogen_bonds_accepted": 0, "angle_from_the_leaving_atom": 92}, {"atoms": "Ge2–H14", "group": "H", "length_ang": 1.521, "bond_order": 0.94, "charge": -0.06, "angle_from_the_leaving_atom": 85}, {"atoms": "Ge2–H15", "group": "H", "length_ang": 1.518, "bond_order": 0.94, "charge": -0.06, "angle_from_the_leaving_atom": 141}]}, {"point": "saddle 4", "what": "Between the two ends of its descents, H19 moves from O4 to O10.", "unstable_mode_per_cm": "547i", "that_mode_mostly_changes": ["O10–H19", "O4–H19"], "free_energy_at_25_C_kJ_per_mol": {"ωB97M-V": 165.9, "PBE0-D3(BJ)": 150.8, "r²SCAN-D4": 147.8, "LC-ωPBE-D3(BJ)": 170.7, "ωB97M-V in C-PCM": 181.0}, "energy_without_thermal_terms_by_ωB97M-V_kJ_per_mol": 121.3, "note": "By ωB97M-V, with the thermal terms, it lies under a neighbouring minimum, and so is no barrier from that side.", "centre": "Ge2", "centre's_charge": 1.17, "centre's_neighbours": [{"atoms": "Ge2–Si3", "group": "SiH₃, which leaves", "length_ang": 4.14, "bond_order": 0, "charge": -0.24}, {"atoms": "Ge2–O1", "group": "OH", "length_ang": 1.807, "bond_order": 0.75, "charge": -0.82, "hydrogen_bonds_accepted": 1, "angle_from_the_leaving_atom": 51}, {"atoms": "Ge2–O4", "group": "OH₂", "length_ang": 1.855, "bond_order": 0.65, "charge": -0.74, "hydrogen_bonds_accepted": 0, "angle_from_the_leaving_atom": 95}, {"atoms": "Ge2–H14", "group": "H", "length_ang": 1.522, "bond_order": 0.94, "charge": -0.07, "angle_from_the_leaving_atom": 64}, {"atoms": "Ge2–H15", "group": "H", "length_ang": 1.521, "bond_order": 0.94, "charge": -0.06, "angle_from_the_leaving_atom": 154}], "other_changing_bonds": [{"atoms": "O4–H19", "length_ang": 1.184, "bond_order": 0.45}, {"atoms": "O10–H19", "length_ang": 1.236, "bond_order": 0.39}]}, "intermediate 1", "saddle 2", "the products' complex"], "barrier_at_25_C_kJ_per_mol": {"ωB97M-V": 181.1, "PBE0-D3(BJ)": 171.8, "r²SCAN-D4": 169.9, "LC-ωPBE-D3(BJ)": 188.2, "ωB97M-V in C-PCM": 194.7}}, "net_reaction": {"about": "That bond's reaction with the neutral reagent, between separate molecules in the continuum with no explicit water, each at 1 mol/L but for water, which is pure. Against eight measured equilibria, ωB97M-V's net reactions are 28 kJ/mol (109%) too favourable for the four in which HF replaces a borate's OH, and 6 (47%) off on average for the rest.", "smiles": "O + [OH][GeH2][SiH3] >> [OH][GeH2][OH] + [SiH4]", "free_energy_at_25_C_kJ_per_mol": {"ωB97M-V": -36.8, "PBE0-D3(BJ)": -22.3, "r²SCAN-D4": -33.7, "LC-ωPBE-D3(BJ)": -29.0, "CCSD(T)": -31.3, "ωB97M-V in C-PCM": -36.5}, "energy_without_thermal_terms_by_ωB97M-V_kJ_per_mol": -22.5}, "other_saddles_or_held_points": {"about": "These are the structures' own B3LYP-D4 energies, with no thermal terms, above the reactants' complex. None is on the paths above.", "list": [{"between": ["the reactants' complex", "the products' complex"], "is_a_saddle": true, "energy_kJ_per_mol": 185.6, "changing_bonds_ang": ["Ge–Si 3.20", "Si–H 2.26", "O–H 1.44", "O–H 1.46", "O–H 1.39", "O–H 1.05", "O–H 1.07", "O–H 1.05", "O–H 1.03"]}]}, "starts_in_the_search": 8615, "series": ["Ge–SiH₃, with H or OH on the centre, in which what changes is the number of OH groups on the centre", "MH₂(OH)–M′H₃, in which what changes is the elements M and M′", "GeH₂(OH)–SiH₃ with each etchant"], "structures_ang": {"the separate cluster": ["O 0.934 -1.454 -1.025", "Ge 0.444 0.295 -0.756", "Si -0.856 0.219 1.249", "H 1.469 -1.551 -1.828", "H -0.347 0.748 -2.002", "H 1.740 1.126 -0.638", "H -2.026 -0.675 1.054", "H -1.332 1.587 1.578", "H -0.026 -0.295 2.367"], "the reactants' complex": ["O 2.328 0.994 0.318", "Ge 2.147 0.512 2.150", "Si 0.994 -1.587 2.218", "O -3.476 0.862 -2.128", "O -0.858 -1.352 -1.046", "P -0.089 -0.223 -1.867", "O -1.077 0.229 -3.027", "O 0.173 0.970 -0.952", "O 1.114 -0.852 -2.499", "O -1.414 1.736 1.123", "O -2.923 -0.318 0.300", "O 3.459 -0.688 -1.237", "H 2.888 0.329 -0.234", "H 1.396 1.732 2.697", "H 3.617 0.487 2.586", "H 1.280 -2.215 3.532", "H -0.462 -1.368 2.070", "H 1.509 -2.443 1.123", "H -3.434 0.468 -1.225", "H -3.602 1.813 -1.985", "H -1.636 -1.030 -0.507", "H -1.988 0.527 -2.711", "H 1.414 1.023 -0.201", "H -0.799 1.495 0.386", "H -0.884 1.658 1.931", "H -3.462 -0.808 0.937", "H -2.470 0.414 0.797", "H 2.613 -0.833 -1.751", "H 3.643 -1.532 -0.797"], "saddle 1": ["O 0.446 -0.580 1.597", "Ge -1.168 0.200 1.976", "Si -1.985 -2.950 1.185", "O -0.520 1.857 2.481", "O -0.170 1.157 -1.293", "P 1.368 1.411 -1.196", "O 1.971 0.395 -0.173", "O 2.061 1.066 -2.563", "O 1.617 2.848 -0.865", "O 0.291 3.749 1.071", "O 1.678 -1.523 -2.997", "O -0.814 -1.279 -1.631", "H 0.211 -1.488 1.305", "H -1.782 -0.405 3.236", "H -2.021 0.556 0.770", "H -2.248 -4.081 0.202", "H -1.664 -3.795 2.408", "H -3.430 -2.616 1.523", "H -0.058 2.929 1.643", "H -0.046 1.853 3.328", "H -0.467 0.173 -1.406", "H 1.340 0.026 0.556", "H 1.980 0.092 -2.807", "H -0.484 4.228 0.727", "H 0.842 3.394 0.253", "H 1.575 -1.804 -3.921", "H 2.399 -2.071 -2.646", "H -0.947 -1.725 -0.759", "H 0.026 -1.622 -2.004"], "intermediate 1": ["O -2.507 0.062 -0.938", "Ge -3.097 1.774 -0.711", "Si 0.827 -2.936 0.582", "O 3.966 -1.095 -1.259", "O 0.348 -0.182 -1.154", "P 1.241 1.030 -0.650", "O 0.510 2.319 -1.148", "O 1.479 0.958 0.819", "O 2.542 1.056 -1.518", "O -0.783 1.117 2.244", "O -1.738 -1.052 1.247", "O -1.733 2.644 0.115", "H -1.622 0.041 -1.357", "H -3.240 2.461 -2.065", "H -4.301 1.646 0.216", "H 2.229 -2.821 0.001", "H 1.202 -3.314 2.000", "H 0.464 -4.300 0.035", "H 4.188 -1.495 -2.116", "H 3.393 -1.751 -0.817", "H 0.358 -0.995 -0.545", "H 3.123 0.223 -1.435", "H -0.685 1.269 3.196", "H 0.132 1.095 1.851", "H -1.379 -0.234 1.751", "H -2.126 -0.663 0.378", "H -0.903 -1.602 0.956", "H -0.369 2.507 -0.665", "H -1.517 2.241 0.989"], "saddle 2": ["O -2.495 0.012 -0.804", "Ge -3.127 1.721 -0.683", "Si 0.912 -2.908 0.295", "O 4.014 -1.084 -1.146", "O 0.278 -0.230 -1.124", "P 1.174 0.980 -0.698", "O 0.466 2.280 -1.228", "O 1.453 0.992 0.772", "O 2.479 0.983 -1.574", "O -0.739 1.217 2.246", "O -1.699 -0.963 1.390", "O -1.775 2.672 0.069", "H -1.592 -0.017 -1.197", "H -3.296 2.312 -2.078", "H -4.321 1.624 0.261", "H 2.429 -2.894 0.288", "H 0.672 -3.470 1.678", "H 0.644 -4.124 -0.558", "H 4.268 -1.537 -1.967", "H 3.491 -1.743 -0.650", "H 0.401 -1.182 -0.515", "H 3.084 0.184 -1.426", "H -0.596 1.379 3.191", "H 0.160 1.180 1.807", "H -1.322 -0.108 1.847", "H -2.127 -0.609 0.507", "H -0.905 -1.483 1.083", "H -0.398 2.496 -0.744", "H -1.535 2.323 0.958"], "the products' complex": ["O -1.278 -0.924 -0.315", "Ge -1.380 -1.495 1.406", "Si 1.916 -3.510 -0.835", "O -0.623 2.739 -2.164", "O 1.077 -0.274 -1.147", "P 1.967 0.648 -0.238", "O 2.085 -0.022 1.180", "O 1.187 2.015 -0.043", "O 3.290 0.880 -0.852", "O -0.205 -0.455 2.327", "O -0.883 2.084 1.561", "O -2.451 1.514 -0.573", "H -1.806 -0.095 -0.451", "H -0.813 -2.906 1.442", "H -2.794 -1.229 1.925", "H 0.600 -3.346 -1.496", "H 2.240 -4.958 -0.762", "H 1.868 -2.958 0.537", "H -0.412 2.256 -2.978", "H 0.120 2.542 -1.557", "H 0.149 -0.528 -0.806", "H 2.969 -2.823 -1.622", "H 0.423 2.038 0.622", "H 1.208 -0.248 1.647", "H -0.505 0.485 2.290", "H -1.613 1.976 0.900", "H -1.054 2.911 2.038", "H -1.903 1.983 -1.255", "H -3.379 1.701 -0.781"], "saddle 3": ["O 0.060 -1.197 0.810", "Ge -1.189 -0.108 1.554", "Si -2.775 -2.798 -0.052", "O -0.012 1.214 2.188", "O 0.107 0.853 -1.946", "P 1.587 1.048 -1.497", "O 1.948 -0.125 -0.517", "O 2.557 0.841 -2.737", "O 1.815 2.415 -0.970", "O 0.084 3.344 0.854", "O 2.466 0.563 2.247", "O -0.793 -1.467 -2.492", "H -0.466 -1.878 0.314", "H -2.052 0.648 0.554", "H -1.780 -0.736 2.808", "H -2.770 -4.221 0.478", "H -3.692 -2.177 0.993", "H -3.800 -2.966 -1.160", "H -0.024 2.111 1.643", "H 0.978 0.942 2.271", "H -0.222 -0.102 -2.163", "H 1.164 -0.567 -0.015", "H 2.543 -0.047 -3.136", "H -0.757 3.554 0.419", "H 0.705 3.074 0.124", "H 2.632 0.411 1.296", "H 3.038 1.307 2.495", "H -1.271 -1.833 -1.698", "H -0.081 -2.104 -2.667"], "intermediate 2": ["O 1.277 1.606 0.136", "Ge 0.063 2.777 0.759", "Si 1.281 -0.200 -2.914", "O -1.441 1.756 1.191", "O 2.197 -0.422 1.469", "P 1.714 -1.871 1.096", "O 2.053 -2.149 -0.414", "O 0.132 -1.865 1.213", "O 2.336 -2.865 1.994", "O -1.135 -1.556 -1.023", "O -1.055 -0.047 2.924", "O -2.643 0.697 -0.751", "H 1.192 1.404 -0.820", "H -0.427 3.702 -0.344", "H 0.571 3.269 2.102", "H 0.342 -0.125 -4.102", "H 2.605 -0.250 -3.648", "H 1.285 1.288 -2.565", "H -1.311 1.027 1.923", "H -1.965 1.328 0.391", "H 1.808 0.349 0.941", "H 1.673 -1.525 -1.144", "H -0.392 -1.778 0.344", "H -0.368 -1.308 -1.614", "H -1.510 -2.367 -1.404", "H -0.656 -0.782 2.403", "H -1.876 -0.403 3.299", "H -3.565 0.477 -0.545", "H -2.184 -0.169 -0.896"], "saddle 4": ["O 0.263 -1.284 0.957", "Ge 0.240 -0.527 2.598", "Si -2.922 -1.225 0.019", "O 0.351 1.293 2.252", "O 0.776 -0.644 -3.029", "P 1.064 0.521 -2.037", "O 1.745 -0.070 -0.748", "O 2.236 1.265 -2.794", "O -0.101 1.398 -1.739", "O -1.205 2.011 0.544", "O 2.669 1.835 1.159", "O -0.625 -2.562 -2.105", "H -0.664 -1.362 0.563", "H -1.119 -0.719 3.256", "H 1.536 -0.900 3.302", "H -3.850 -1.164 -1.183", "H -3.841 -1.969 0.974", "H -3.205 0.185 0.544", "H -0.419 1.662 1.432", "H 1.269 1.552 1.915", "H 0.210 -1.426 -2.657", "H 1.132 -0.562 -0.083", "H 2.425 2.163 -2.468", "H -1.979 1.411 0.598", "H -0.765 1.787 -0.336", "H 2.580 1.180 0.436", "H 3.446 1.553 1.667", "H -1.196 -2.193 -1.376", "H -0.052 -3.211 -1.664"]}, "run_times": ["search by a learned potential (OrbMol-v2) plus a model of solvation (29 atoms): 1,094 s on 32 vCPUs (AMD EPYC).", "convergence of saddles, with the descents to their ends, by B3LYP-D4 in C-PCM water, in PySCF, 5 runs (29 atoms): 876 to 1,318 s each on 16 vCPUs (AMD EPYC).", "relaxation of the lowest candidates by B3LYP-D4 in C-PCM water, in PySCF, 5 runs (29 atoms): 55 to 892 s each on 16 vCPUs (AMD EPYC, Intel Xeon).", "vibrations by B3LYP-D4 in C-PCM water, in PySCF, 8 runs (29 atoms): 643 to 1,073 s each on 32 vCPUs (AMD EPYC, Intel Xeon).", "def2-TZVPD single points in PySCF, in four functionals in SMD water, and in ωB97M-V also in C-PCM and a vacuum, 9 runs (29 atoms): 569 to 864 s each on 8 vCPUs (AMD EPYC, Intel Xeon).", "search by a learned potential (OrbMol-v2) plus a model of solvation, 4 runs (3 to 9 atoms): 10 to 135 s each on 4 vCPUs (AMD EPYC).", "relaxation of the lowest candidates by B3LYP-D4 in C-PCM water, in PySCF, 4 runs (3 to 9 atoms): 15 to 50 s each on 4 vCPUs (AMD EPYC).", "vibrations by B3LYP-D4 in C-PCM water, in PySCF, 4 runs (3 to 9 atoms): 7 to 107 s each on 4 vCPUs (AMD EPYC).", "search by a learned potential (OrbMol-v2) plus a model of solvation (20 atoms): 636 s on 16 vCPUs (Intel Xeon).", "relaxation of the lowest candidates by B3LYP-D4 in C-PCM water, in PySCF (20 atoms): 182 s on 8 vCPUs (AMD EPYC).", "vibrations by B3LYP-D4 in C-PCM water, in PySCF (20 atoms): 343 s on 16 vCPUs (AMD EPYC).", "def2-TZVPD single points in PySCF, in four functionals in SMD water, and in ωB97M-V also in C-PCM and a vacuum, 5 runs (3 to 20 atoms): 18 to 464 s each on 4 vCPUs (AMD EPYC, Intel Xeon)."]}